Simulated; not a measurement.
{"material": "amorphous SiO₂/largely crystalline HfO₂ with an oxide layer of 50% In and 50% U", "family": "dipole layers between amorphous silica and largely crystalline hafnia", "design": {"dopant": "U", "codopant": "In", "share": 50}, "added_cations_1e14_per_cm2": {"In": 3.63, "U": 3.63}, "method": "Learned potentials made this structure. NEP89 quenched the two films, and PET-MAD relaxed them, and then, with every mass set to 25 u, melted the middle of the stack at 5000 K, held it at 3200 K for 4.5 ps, cooled it to 1400 K in 9 ps and then to 100 K, and relaxed it. r²SCAN at 500 eV (PAW, Γ point, dipole correction) then relaxed it for up to 12 steps, towards 0.12 eV/Å. Atoms tagged 0 stayed where the potentials put them, and those tagged 2 moved as one body. The undoped stacks' and crystalline oxides' values were calculated beforehand in the DFT code, with the same PAW files. A threshold shift is the vacuum step of a blank, which is the same stack with a layer of HfO₂, less this stack's.", "check_against_measurements": "This method missed its check: for six elements, differences between mean shifts were 0.32 V off, where 0.25 was allowed and predicting no change gives 0.44. That supports a large change's direction, and not its size. The other quantities are unchecked. No measured shift was compared for In. No measured shift was compared for U.", "limits": "There is no silicon channel, gate metal or fixed charge, and the layer was put at the interface by hand. The potentials have no explicit long-range electrostatics. PET-MAD's energies favour large dipoles more than r²SCAN's do, so it probably exaggerates differences between layers. The slab's free faces can set its gap. The melt's height is fixed by an assumed volume for each oxide, which the added thickness mostly repeats.", "note": "This is one small glass. Its step scatters from glass to glass by 0.6 to 1.2 V, depending on the layer, so only the mean of many is a prediction. A state's shares are as the DFT code divides it among the atoms, and another division would give other shares.", "zero_of_the_shifts": "The blank only adds HfO₂ to HfO₂, which should shift nothing, yet its vacuum step lies 0.26 ± 0.05 V from that of the stack with no layer, for an unknown cause. So the zero of these shifts is unsure by about that much, and those from the blank were mostly more negative than the measured ones. This layer's mean shift is negative from the blank and positive from the stack with no layer, so the calculation doesn't show which way it moves a threshold.", "threshold_shift_of_all_cells_V": {"mean": -0.14, "standard_error": 0.062, "cells": 125, "mean_from_the_stack_with_no_layer": 0.115}, "r2SCAN": {"vacuum_step_hafnia_less_silica_eV": -1.125, "slab_gap_eV": 1.918, "highest_filled_state_shares": {"O": 0.95, "Si": 0.0, "Hf": 0.05, "In": 0.0, "U": 0.0}, "lowest_empty_state_shares": {"O": 0.1, "Si": 0.0, "Hf": 0.0, "In": 0.0, "U": 0.9}, "threshold_shift_V": -0.57, "largest_force_left_eV_per_angstrom": 0.062, "dopants": {"In": {"effective_coordination_number": 5.56, "oxygen_bond_angstrom": 2.177, "share_of_its_oxygens_on_Si": 0.05, "share_of_its_oxygens_on_Hf": 0.84}, "U": {"effective_coordination_number": 4.28, "oxygen_bond_angstrom": 1.995, "share_of_its_oxygens_on_Si": 0.3, "share_of_its_oxygens_on_Hf": 0.45}}, "Si_O_Si_bridges": 43, "oxygens_on_one_Si": 10, "O_O_bonds": 0}, "structure_from_the_learned_potentials": {"cell_angstrom": [10.5, 10.5, 30.0], "elements": "O O O O O Si Si O O O O O O O Si O O Si O O O Si Si Si Si O O Si O O O Si O Si O O O O O O O Si O O O Si O Si O O Si Si O O Si O Si O O Si Si O O O Si O Si O O Si O Si O O O O Hf Hf O Hf Hf O O O O O O O O Hf O O Hf Hf O Hf O Hf Hf O O O Hf O Hf Hf O Hf O Hf O O O O Hf O Hf Hf O Hf O Hf O Hf O O O O O O O O O O O O O O O Hf Hf Hf O O In U U U O O O In O O O O O In O In O O O O O U O O O O", "tags": "00010000110000011110000101110100111110010010011010111110110100111001111021121221221111122221212221111121122211212212122211121112221211222121211211111111111111111111111111", "positions_angstrom": [[8.595, 2.858, 5.332], [7.49, 2.323, 7.642], [4.572, 2.184, 7.926], [9.852, 4.858, 11.71], [8.938, 7.068, 8.583], [7.246, 3.088, 6.233], [4.482, 1.883, 6.337], [7.182, 4.684, 6.516], [7.359, 6.804, 16.892], [4.036, 0.352, 9.838], [0.291, 10.341, 7.996], [3.583, 8.041, 5.88], [9.866, 8.601, 6.29], [5.073, 6.066, 6.444], [10.054, 2.414, 5.934], [7.783, 5.79, 10.76], [1.789, 4.702, 11.883], [4.364, 1.905, 9.572], [3.094, 2.68, 10.262], [5.875, 2.416, 5.653], [7.478, 7.368, 6.482], [3.532, 6.531, 6.484], [8.811, 2.454, 8.564], [5.238, 6.618, 13.989], [6.568, 6.095, 7.019], [8.758, 3.695, 9.57], [1.639, 9.572, 10.247], [2.117, 9.498, 14.692], [2.935, 6.519, 8.005], [3.488, 5.104, 10.042], [10.207, 0.818, 5.596], [3.209, 9.513, 6.468], [3.986, 3.702, 12.5], [0.521, 8.847, 11.176], [4.064, 7.064, 12.948], [2.907, 9.443, 13.225], [9.042, 1.149, 9.492], [2.65, 5.409, 5.67], [6.499, 6.269, 8.64], [5.681, 2.247, 10.489], [4.184, 0.282, 6.092], [2.167, 3.931, 6.211], [0.907, 5.587, 9.6], [8.343, 9.506, 8.109], [10.048, 2.59, 7.544], [7.621, 6.89, 9.641], [5.804, 2.161, 13.339], [9.527, 10.202, 9.006], [3.33, 9.633, 15.821], [0.786, 3.398, 5.508], [3.115, 4.024, 11.224], [3.978, 8.582, 12.347], [9.701, 9.238, 10.29], [3.743, 8.432, 10.735], [0.662, 5.646, 11.211], [2.064, 4.099, 7.846], [3.149, 9.524, 9.678], [5.475, 9.245, 12.441], [1.741, 9.798, 5.872], [8.486, 4.385, 11.007], [8.673, 8.107, 7.314], [3.147, 9.31, 8.07], [5.329, 5.054, 14.3], [6.648, 7.122, 13.286], [6.844, 8.389, 12.228], [3.262, 2.797, 5.807], [2.335, 5.307, 8.916], [7.107, 8.113, 10.632], [0.959, 0.136, 14.982], [6.555, 2.202, 11.89], [8.09, 9.123, 12.994], [0.245, 10.005, 6.406], [4.045, 2.715, 24.601], [5.778, 4.36, 18.926], [8.319, 4.682, 18.388], [1.604, 2.714, 24.662], [1.275, 6.28, 19.397], [2.753, 4.464, 24.236], [9.253, 7.963, 22.648], [1.058, 9.563, 19.402], [0.165, 6.213, 23.138], [9.294, 9.718, 24.598], [5.339, 6.29, 20.998], [3.006, 5.758, 20.096], [4.854, 6.948, 18.436], [7.55, 0.931, 11.905], [2.328, 0.537, 19.869], [9.293, 2.718, 24.6], [6.852, 2.716, 24.655], [2.752, 0.963, 24.235], [6.533, 0.966, 22.837], [2.115, 7.068, 17.622], [7.999, 4.465, 24.229], [4.473, 4.422, 20.461], [1.604, 9.712, 24.66], [0.167, 2.715, 23.132], [9.256, 0.972, 22.644], [10.221, 0.49, 16.654], [4.132, 1.17, 20.51], [10.27, 7.809, 19.046], [6.401, 3.158, 16.355], [9.2, 7.536, 15.057], [2.752, 7.962, 24.238], [4.976, 9.701, 20.864], [0.306, 7.609, 16.571], [5.415, 6.216, 23.128], [6.529, 4.466, 22.838], [8.0, 7.964, 24.23], [10.258, 0.781, 18.929], [9.006, 1.008, 20.504], [4.005, 0.966, 22.65], [10.432, 2.663, 21.033], [6.853, 6.216, 24.653], [4.046, 9.718, 24.607], [8.785, 8.082, 20.522], [4.004, 7.97, 22.651], [4.169, 7.837, 20.265], [8.002, 0.966, 24.227], [1.281, 0.964, 22.846], [0.168, 9.713, 23.131], [1.675, 1.979, 17.343], [9.301, 4.496, 20.392], [3.105, 2.971, 20.093], [5.415, 2.715, 23.129], [8.054, 6.133, 20.434], [1.194, 9.652, 17.428], [9.618, 2.476, 16.692], [1.279, 4.466, 22.85], [1.606, 6.213, 24.668], [4.048, 6.216, 24.604], [5.38, 2.664, 21.096], [6.854, 9.716, 24.656], [8.692, 0.132, 15.175], [7.131, 8.105, 19.276], [9.25, 4.471, 22.645], [4.002, 4.469, 22.648], [9.294, 6.215, 24.609], [8.097, 2.789, 20.042], [1.281, 7.96, 22.849], [6.786, 6.181, 18.708], [5.414, 9.716, 23.132], [3.809, 7.893, 16.935], [4.122, 1.642, 15.564], [6.531, 7.966, 22.839], [3.372, 0.662, 17.294], [7.716, 8.465, 15.733], [7.406, 2.903, 17.914], [9.197, 0.385, 13.125], [0.044, 6.14, 21.037], [6.399, 9.444, 16.671], [7.716, 0.949, 18.253], [6.278, 9.961, 18.859], [7.514, 3.519, 11.925], [10.305, 9.69, 21.016], [0.315, 9.626, 12.554], [5.033, 7.386, 15.395], [4.066, 9.272, 18.388], [0.804, 3.766, 16.379], [0.148, 5.672, 16.601], [1.258, 2.433, 19.38], [9.303, 9.097, 17.022], [0.454, 4.419, 19.099], [0.664, 7.256, 11.505], [2.707, 3.928, 15.321], [2.205, 8.129, 20.21], [4.424, 3.213, 14.534], [9.983, 2.011, 13.139], [7.808, 9.968, 20.604], [5.0, 1.198, 18.666], [1.545, 8.018, 15.07]]}, "structure_after_r2SCAN": {"cell_angstrom": [10.5, 10.5, 30.0], "elements": "O O O O O Si Si O O O O O O O Si O O Si O O O Si Si Si Si O O Si O O O Si O Si O O O O O O O Si O O O Si O Si O O Si Si O O Si O Si O O Si Si O O O Si O Si O O Si O Si O O O O Hf Hf O Hf Hf O O O O O O O O Hf O O Hf Hf O Hf O Hf Hf O O O Hf O Hf Hf O Hf O Hf O O O O Hf O Hf Hf O Hf O Hf O Hf O O O O O O O O O O O O O O O Hf Hf Hf O O In U U U O O O In O O O O O In O In O O O O O U O O O O", "tags": "00010000110000011110000101110100111110010010011010111110110100111001111021121221221111122221212221111121122211212212122211121112221211222121211211111111111111111111111111", "positions_angstrom": [[8.595, 2.858, 5.332], [7.49, 2.323, 7.642], [4.572, 2.184, 7.926], [9.873, 4.868, 11.712], [8.938, 7.068, 8.583], [7.246, 3.088, 6.233], [4.482, 1.883, 6.337], [7.182, 4.684, 6.516], [8.035, 6.505, 16.536], [4.131, 0.316, 9.847], [0.291, 10.341, 7.996], [3.583, 8.041, 5.88], [9.866, 8.601, 6.29], [5.073, 6.066, 6.444], [10.054, 2.414, 5.934], [7.75, 5.721, 10.732], [1.83, 4.67, 11.885], [4.405, 1.874, 9.549], [3.152, 2.627, 10.285], [5.875, 2.416, 5.653], [7.478, 7.368, 6.482], [3.532, 6.531, 6.484], [8.811, 2.454, 8.564], [5.717, 6.378, 13.703], [6.568, 6.095, 7.019], [8.817, 3.712, 9.544], [1.828, 9.401, 10.268], [2.691, 9.257, 14.499], [2.935, 6.519, 8.005], [3.494, 5.059, 10.034], [10.207, 0.818, 5.596], [3.209, 9.513, 6.468], [4.019, 3.626, 12.519], [0.647, 8.817, 11.174], [4.527, 6.851, 12.687], [3.218, 9.213, 12.942], [9.046, 1.15, 9.48], [2.65, 5.409, 5.67], [6.499, 6.269, 8.64], [5.781, 2.237, 10.367], [4.184, 0.282, 6.092], [2.167, 3.931, 6.211], [0.925, 5.608, 9.626], [8.343, 9.506, 8.109], [10.048, 2.59, 7.544], [7.66, 6.833, 9.61], [5.921, 1.916, 13.134], [9.527, 10.202, 9.006], [4.022, 9.329, 15.491], [0.786, 3.398, 5.508], [3.158, 3.981, 11.232], [4.332, 8.38, 12.131], [9.828, 9.296, 10.311], [4.066, 8.313, 10.53], [0.703, 5.635, 11.241], [2.064, 4.099, 7.846], [3.306, 9.455, 9.653], [5.757, 9.142, 12.355], [1.741, 9.798, 5.872], [8.534, 4.364, 10.991], [8.673, 8.107, 7.314], [3.147, 9.31, 8.07], [5.895, 4.802, 13.916], [7.103, 7.027, 13.094], [7.148, 8.364, 12.132], [3.262, 2.797, 5.807], [2.335, 5.307, 8.916], [7.338, 8.132, 10.544], [1.654, -0.041, 14.835], [6.687, 2.092, 11.714], [8.338, 9.118, 12.95], [0.245, 10.005, 6.406], [4.813, 2.319, 24.219], [6.47, 3.991, 18.517], [9.005, 4.307, 18.036], [2.372, 2.318, 24.28], [2.047, 5.931, 19.098], [3.521, 4.068, 23.854], [10.021, 7.568, 22.265], [1.793, 9.189, 19.095], [0.933, 5.817, 22.755], [10.062, 9.323, 24.216], [6.128, 5.893, 20.597], [3.765, 5.401, 19.802], [5.531, 6.589, 18.077], [7.712, 0.842, 11.703], [3.088, 0.185, 19.461], [10.061, 2.322, 24.218], [7.62, 2.32, 24.273], [3.52, 0.568, 23.853], [7.301, 0.57, 22.455], [2.72, 6.612, 17.27], [8.767, 4.069, 23.847], [5.216, 4.041, 20.104], [2.372, 9.316, 24.278], [0.934, 2.32, 22.75], [10.024, 0.576, 22.262], [10.908, 0.223, 16.437], [4.894, 0.795, 20.138], [11.005, 7.45, 18.674], [7.084, 2.737, 16.071], [9.809, 7.327, 14.657], [3.52, 7.566, 23.856], [5.737, 9.325, 20.495], [0.895, 7.289, 16.309], [6.183, 5.82, 22.745], [7.297, 4.07, 22.456], [8.768, 7.569, 23.848], [10.989, 0.366, 18.633], [9.664, 0.608, 20.132], [4.773, 0.57, 22.268], [11.141, 2.305, 20.644], [7.621, 5.82, 24.271], [4.814, 9.322, 24.225], [9.514, 7.71, 20.181], [4.772, 7.574, 22.268], [4.911, 7.449, 19.933], [8.77, 0.57, 23.845], [2.049, 0.569, 22.464], [0.936, 9.317, 22.749], [2.201, 1.631, 17.042], [10.013, 4.142, 20.002], [3.85, 2.598, 19.741], [6.183, 2.32, 22.746], [8.789, 5.765, 20.065], [1.927, 9.282, 17.131], [10.123, 2.174, 16.588], [2.047, 4.07, 22.468], [2.374, 5.817, 24.286], [4.816, 5.82, 24.222], [6.143, 2.276, 20.7], [7.622, 9.32, 24.273], [9.31, 0.026, 14.98], [7.856, 7.738, 18.923], [10.018, 4.076, 22.263], [4.77, 4.074, 22.266], [10.062, 5.819, 24.227], [8.786, 2.462, 19.73], [2.049, 7.564, 22.467], [7.485, 5.834, 18.346], [6.182, 9.321, 22.75], [4.376, 7.554, 16.65], [4.516, 1.501, 15.396], [7.299, 7.571, 22.456], [3.958, 0.292, 17.032], [8.352, 8.184, 15.391], [8.049, 2.507, 17.651], [9.38, 0.43, 12.964], [0.78, 5.731, 20.661], [7.044, 9.154, 16.33], [8.458, 0.545, 18.157], [6.972, 9.561, 18.509], [7.621, 3.41, 11.88], [11.036, 9.292, 20.664], [0.507, 9.677, 12.515], [5.548, 7.012, 15.159], [4.733, 8.906, 18.09], [1.283, 3.548, 16.355], [0.571, 5.403, 16.177], [1.987, 2.062, 19.087], [9.956, 8.825, 16.687], [1.207, 4.07, 18.636], [0.685, 7.237, 11.557], [3.261, 3.855, 15.373], [2.947, 7.749, 19.874], [4.819, 3.099, 14.43], [10.194, 2.032, 13.029], [8.54, 9.529, 20.362], [5.728, 0.838, 18.276], [2.129, 7.768, 14.832]]}, "run_times": ["melt and quench of 2 cells with the learned potential PET-MAD, 64 runs (170 atoms): 2,720 to 5,560 s each on 4 vCPUs (AMD EPYC, Intel Xeon).", "r²SCAN relaxation, 128 runs (170 atoms): 458 to 3,159 s each on 16 vCPUs (AMD EPYC, Intel Xeon).", "HSE06 single point, 4 runs (170 atoms): 828 to 1,350 s each on 16 vCPUs (AMD EPYC, Intel Xeon)."]}